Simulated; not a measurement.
{"fragment": "CCO", "formula": "C2O", "covered_by": "O*, 14 in the cell, or 13.8 a nm²", "face": "Ru(0001)", "about": "Part of a network of reactions for the thermal atomic layer deposition of Ru on itself. The slab was cut from the crystal at rev-vdW-DF2's lattice (a = 2.711, c = 4.276 Å), and is 6.4 Å thick, with its lowest 50% of atoms held. In rev-vdW-DF2's tests of this slab with Cl, CO and an adatom, a finer k-mesh than the energies' moved an energy of adsorption by up to 0.01 eV (0.5%), a wider cell (where the site was the same) by 0.01 eV (0.6%), and more held layers by 0.07 eV (3.3%), where the percentages are of those energies' mean size.", "method": "Plane-wave PAW DFT in our DFT code. rev-vdW-DF2 made the structures and vibrations, from starts that learned potentials proposed, and r²SCAN+rVV10, optB88-vdW and RPBE are single points on those structures. optB88-vdW is close kin to rev-vdW-DF2, so their agreement shows little. RPBE has no dispersion, so it binds large fragments too weakly, to the slab and to each other. A star marks what is adsorbed. Energies are electronic, with no zero-point energy unless they say so. PET-MAD ran with D3 dispersion. The slab is Ru64, with its lowest 32 atoms held, in a cell of 1.02 nm² by 22.5 Å, with a dipole correction. Its k-mesh is 2×2 shifted for structures and 3×3 shifted for energies, which are extrapolated from a Gaussian smearing of 0.2 eV. Each energy had a search for lower electronic states. rev-vdW-DF2's also tested for a magnet, and the other methods have spin only where it found one. In a bond or a structure the slab's atoms are marked (s) and the layer's (l), and z is from the slab's highest atom under the layer alone. Atoms count as bonded within 1.22 times the sum of their covalent radii plus 0.1 Å, and hollows of different stacking aren't told apart. Wavenumbers are with the slab held still, so by the reduced mass the stretch of a bond to one of its atoms is too low, by up to about half where that atom is much the lighter. The layer is held still too, so the stretch of a heavy atom's bond to one of its light atoms can be several times too low. The layer's copies are spectators, and whatever the equation names is added to them. Every structure has that same count, which stay whole on the slab but are arranged anew, and its energy is taken against the layer alone, as its own search arranged it, which needn't be the lowest way. What is added can squeeze the spectators into the rest of a small cell, which can cost more than on a wide face at this coverage. Only a metal atom that is added, bare or in a complex, may bond to spectators, and not if one of its ligands is their like. Any other bond to one counts as another species, and so as another step. Whether such a layer would form, or last at a process's temperature, isn't tested here.", "the_layer_alone_in_rev-vdW-DF2": {"copies_by_their_bonds": {"O to 3 Ru": 14}}, "known_errors": ["Against 9 binding energies of H, O and small molecules on Ru, Rh and Ir, derived from measurements, the mean absolute error was 0.33 eV (29% of the mean size) in rev-vdW-DF2, 0.49 (43%) in r²SCAN+rVV10, 0.33 (29%) in optB88-vdW and 0.29 (25%) in RPBE. In rev-vdW-DF2, all of them were too strong. RPBE's error is mostly that of NH₃ and two alkanes, which it binds too weakly or not at all. In rev-vdW-DF2, 7 differences between them of over 0.2 eV (0.61 on average) were 25% off, and 100% had the right sign. So rev-vdW-DF2 missed our pass mark (0.2 eV and 25%, with differences under 50% off and 85% right in sign). Trends between faces are barely tested. No measured case had a halogen, a precursor or a large ligand, or was on Mo or a compound.", "No measured case had B, Si, P, a bare cluster or a C–C scission, and the error in an energy of formation grows with each atom.", "That check is of clean faces. Among spectators only two values were checked, water's binding among O on Ru and CO's barrier to burning among O on Rh (with 0.44 of a layer, against the measured 0.5), and the mean absolute error was 0.18 eV (20% of the mean size) in rev-vdW-DF2, 0.33 (37%) in r²SCAN+rVV10, 0.18 (21%) in optB88-vdW and 0.27 (30%) in RPBE. These are too few for a pass.", "A lower arrangement may exist. A fragment that is no step's reactant has seldom had such a start.", "Of 161 random states and tops on covered faces, a search twice as long from another seed found one lower by over 0.1 eV for 29 (18%), by 1.12 eV at most, and only a higher one for 25. It found one for 1 of the 2 that had none.", "In 14 random cases with no spin in the narrower cells, VASP's r²SCAN+rVV10 gave the saddles' heights over their two ends within 0.008 eV of this program's on average (1.0% of their mean size), and 0.04 eV at worst."], "search": "The learned potential PET-MAD relaxed 56 starts, and then 32 changes to the lowest. Some were set aside, as a spectator rose out of contact with the slab (8 starts); it bonded to a spectator (7 starts). Another learned potential relaxed the lowest again. DFT relaxed 2 of the proposed structures.", "reaction": "2 CH4(g) + H2O(g) → CCO* + 5 H2(g)", "its_energy_eV": {"covered": {"rev-vdW-DF2": 4.17, "r²SCAN+rVV10": 4.47, "optB88-vdW": 4.14, "RPBE": 5.13, "range": "0.99 eV, 22% of their mean size (0.33 eV without RPBE)", "signs": "agree"}, "clean": {"rev-vdW-DF2": 2.46, "r²SCAN+rVV10": 2.79, "optB88-vdW": 2.42, "RPBE": 3.12}}, "rise_from_the_clean_face_eV": {"rev-vdW-DF2": 1.71, "r²SCAN+rVV10": 1.68, "optB88-vdW": 1.72, "RPBE": 2.01, "range": "0.33 eV, 19% of their mean size (0.04 eV without RPBE)", "signs": "agree"}, "in_rev-vdW-DF2": {"bonded": "C to 3 Ru", "bonded_on_the_clean_face": "C to 3 Ru", "bonds_to_the_slab_Å": {"C1–Ru(s)": [2.01, 2.02, 2.05]}, "own_bonds_Å": {"C1–C2": 1.34, "C2–O3": 1.15}, "bader_charge_e": -0.22, "bader_charges_e": {"C1": -0.21, "C2": 0.98, "O3": -0.99}, "work_function_eV": {"the_layer_alone": 6.62, "with_it": 6.17}, "wavenumbers_cm-1": "52 59 326 395 414 620 667 1225 2112", "to_the_nearest_spectators_Å": ["C1–O(l) 2.64", "C1–O(l) 2.66", "C1–O(l) 2.76"], "structure_Å": "C1 0.00 0.00 1.26; C2 0.04 0.01 2.60; O3 0.10 0.00 3.75; Ru(s) -1.43 -0.78 0.02; Ru(s) 1.32 -0.76 -0.07; Ru(s) -0.06 1.56 -0.01; O(l) 1.31 -2.30 1.19; O(l) 1.32 2.31 1.20; O(l) -1.43 2.36 1.20"}, "run_times": ["a search for a fragment's layers with the learned potential PET-MAD (82 atoms): 707 s on 16 vCPUs (AMD EPYC).", "anneals by molecular dynamics, and relaxations with a learned potential, and not DFT (78 atoms): 85 s on one shared H100.", "relaxations with a learned potential, and not DFT, 2 runs (78 to 81 atoms): 1 s each on one shared H100.", "rev-vdW-DF2 relaxation of a slab in our DFT code, 5 runs (78 to 81 atoms): 42 to 178 s each on 16 vCPUs (AMD EPYC).", "rev-vdW-DF2 single point on a slab in our DFT code, with a search for lower electronic states, 3 runs (78 to 81 atoms): 23 to 955 s each on 16 vCPUs (AMD EPYC, Intel Xeon).", "a search for a fragment's poses with the learned potential PET-MAD (67 atoms): 90 s on 16 vCPUs (AMD EPYC).", "a search for a fragment's poses among spectators with the learned potential PET-MAD (81 atoms): 307 s on 16 vCPUs (AMD EPYC).", "r²SCAN+rVV10 single point on a slab in our DFT code, with a search for lower electronic states, 2 runs (78 to 81 atoms): 111 to 481 s each on 16 vCPUs (AMD EPYC, Intel Xeon).", "optB88-vdW single point on a slab in our DFT code, with a search for lower electronic states, 2 runs (78 to 81 atoms): 42 to 150 s each on 16 vCPUs (AMD EPYC, Intel Xeon).", "RPBE single point on a slab in our DFT code, with a search for lower electronic states, 2 runs (78 to 81 atoms): 42 to 155 s each on 16 vCPUs (AMD EPYC, Intel Xeon).", "rev-vdW-DF2 force constants of an adsorbate by finite differences in our DFT code (81 atoms): 265 s on 16 vCPUs (AMD EPYC)."]}